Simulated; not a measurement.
{"formula": "FrMnF3", "space_group": "Pm-3m", "property": "effective masses", "method": {"name": "r²SCAN+U without spin–orbit coupling or phonons, as the bare bands' conductivity masses, averaged over each edge's carriers at 300 K", "program": "The DFT code and BoltzTraP2 26.3.1"}, "notes": ["The distance to the next band is the least at one k-point, among the states within 0.1 eV of the edge.", "The moments are held in their order, which a real crystal may have lost at 300 K. Another order, even of nearly the same energy, can halve or double a heavy mass.", "These masses can depend strongly on the U, and with the same U two codes differed by a quarter in one of our tests. Real carriers in such a crystal may hop as small polarons, which are left out.", "The remaining notes are on the crystal's structure and ground state.", "Nearly all the compounds of Fr from which the hull is built are copies of like elements' compounds, so a missing competing phase is likelier than usual.", "In our tests on five chlorides and bromides, the gap in r²SCAN with a U was up to 1.5 eV too narrow. We have tested no fluoride, whose gap may be several eV too narrow.", "r²SCAN+U can choose the wrong magnetic order, or give one to a crystal that really has none."], "caution": "Some of these results are doubtful; see the notes after them.", "structure": {"cell": {"a": 4.384}, "sites": [["Fr", "1a", 0, 0, 0], ["Mn", "1b", 0.5, 0.5, 0.5], ["F", "3c", 0, 0.5, 0.5]], "relaxed_in": "r²SCAN+U (U = 1.7 eV on Mn)", "starting_structure": "a guess, made by putting other elements into another crystal's structure, with its cell estimated from like compounds, by learned potentials and a fit to DFT's volumes"}, "values": {"electron_mass_mₑ": 0.4, "electron_density_of_states_mass_mₑ": 0.39, "effective_density_of_conduction_states_at_300_K_per_cm3": 6.2e+18, "distance_to_the_next_conduction_band_of_its_spin_eV": 1.04, "hole_mass_mₑ": 17, "hole_density_of_states_mass_mₑ": 40, "effective_density_of_valence_states_at_300_K_per_cm3": 6.3e+21, "distance_to_the_next_valence_band_of_its_spin_eV": 0.0}, "ground_state": {"method": "r²SCAN+U", "program": "dft", "energy_above_hull_meV_per_atom": 19, "magnetic_order": "antiferromagnetic"}, "notes_on_the_results": {"notes": ["Two bands of one spin meet at the valence top, to within 5 meV.", "The magnetic cell is twice as large as the crystal's primitive cell. That folds the bands, so the next band can be the same one, brought from another wavevector.", "The remaining notes are on the crystal's structure and ground state.", "The crystal lies 19 meV per atom above another structure of this formula, one built by analogy with a form of CsMnF₃, in space group P6_3/mmc."], "on_the_method": {"known_error": "We have no test on magnets or on bands as narrow as its holes', whose masses depend strongly on the functional and the U, and whose real carriers often hop as small polarons."}}, "run_times": {"this_property": ["r²SCAN+U single point with band energies, 4 runs (10 atoms, 6×6×6 k-mesh, spin-polarised): from 12 s (bands at 1 k-point) to 24 s (bands at 20 k-points) on 4 vCPUs (Intel Xeon), summing to 73 s.", "r²SCAN+U single point with band energies, 3 runs (10 atoms, 6×6×6 k-mesh, spin-polarised): from 22 s (bands at 120 k-points) to 30 s (bands at 320 k-points) on 16 vCPUs (Intel Xeon), summing to 81 s.", "BoltzTraP2, band interpolation and Boltzmann transport (10 atoms, 6 bands, 153 irreducible k-points): 10 s on 4 vCPUs (AMD EPYC).", "Together these used 27 vCPU-minutes."]}}